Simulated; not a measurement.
{"film": "amorphous InGaZnO₄ of low density (5.24 g/cm³)", "defect": "two H in an oxygen vacancy", "method": "Plane-wave PAW DFT in VASP 6.6.1, with the potentials In_d, Ga_d_GW, Zn, O and H, at 450 eV, in a periodic amorphous cell of about 72 metal atoms, made self-consistent at the one k-point (¼, ¼, ¼). Each run begins with a rough one in PBEsol, which in a charged cell gives a BRMIX warning, as it starts from neutral atoms. Every run is a single point at a structure that r²SCAN relaxed in our DFT code, in a cell that a learned potential had quenched. A defect's structure is a minimum from a search about one site. It needn't be the lowest there, nor its charge the stable one. The cell has one defect for about 100 O, and a uniform background cancels any charge. Its O are matched to the perfect film's by the least movement, which also names any vacant site, and a distance from the defect is from the nearest of that site and its H. r²SCAN and LAK are meta-GGAs, and HSE06 is a screened hybrid. A quadrupole coupling, as NMR sees it, is C_Q = eQV_zz/h, where V_zz is the largest principal value in size of the electric field gradient at the nucleus, with the atoms at rest and no spin. η is that tensor's asymmetry, from 0 to 1, and near 1 the sign of C_Q means little. Q is 2.85783 for ²H, −25.58 for ¹⁷O, 772 for ¹¹⁵In, 107 for ⁷¹Ga and 122 for ⁶⁷Zn, in mb (Pyykkö, Mol. Phys. 116, 1328, 2018), the last good to 8%. The cores are frozen, so their polarisation is left out. The atoms described are any H, any hydroxyl's O, the nearest metal to any H on metal and, where electrons are trapped, the nearby metal or pair of metals whose spheres gain most s electrons in r²SCAN. Beside an H, those must also match the metals that hold the electrons in our DFT code. If that leaves no O or no metal, the most changed one is added, which is that within 4 Å whose 1s level the defect moves most, up or down. In, Ga and Zn count as bonded to O within 2.65, 2.35 and 2.5 Å, and to H within 2.45, 2.2 and 2.25, and H to O within 1.3. Sites with no such form, which can be most of them, give no value. Two sites that lead to one form count once, and a quantity is over those that have it in all its methods.", "film's_making": "The film is modelled by 8 cubic, periodic and stoichiometric cells of 168 atoms, with no surface and no hydrogen of their own. A learned potential cooled each from a melt, at 10 K/ps from 1,900 to 700 K, in a swollen box that it then released, which left it less dense, with wider voids. r²SCAN relaxed the cells to zero pressure, though a cube keeps a shear stress of about 1 GPa, and aged them: it put a vacancy (neutral, and +2) or a proton at each O, or a hydride beside each metal atom, relaxed, undid that and relaxed again, and kept any form that was over 0.04 eV lower with no O–O or metal–metal bond. A wider search can still find lower ones. A sputtered or ALD film isn't made so, and its structure may differ.", "known_errors": "Against PySCF's r²SCAN with all electrons in 11 small molecules, the gradients at In, Ga and Zn were on average 10 to 12% too small with the usual potentials, and 2 to 4% with semicore ones, which free the next s and p shells. With either they were about 4% too small at O, and 3% too large at H. In four cells of amorphous InGaZnO₄, semicore potentials raised In's by 10%, Ga's by 9% and Zn's by 4%. No value here is corrected for that. In five defects' cells with the usual potentials, a cutoff of 600 eV or four k-points moved an element's in r²SCAN by under 1% on average. No larger cell was tried, and no second code has repeated a film.", "lab_check": "Against seven measured couplings of Zn, Ga and O in crystalline oxides and hydroxides, r²SCAN's median miss was 20%, which misses our bar of 15%, LAK's 20% and HSE06's 18%. r²SCAN's were 20 to 26% too small at three Ga, 43% at the one Zn, and up to 17% too large at three O. With semicore potentials, which we tried afterwards, its median miss was 18%. We found none at In or H, or in a film.", "summary_of": "Quadrupole couplings", "density_g/cm³": 5.24, "cells": 8, "the size of ²H's C_Q at a hydroxyl's H at charge +2, in MHz": {"values": 8, "how_many_of_those_are_of_a_form_that": {"leaves a lasting rearrangement of the film": 1}, "mean": {"r²SCAN": 0.263, "LAK": 0.263, "HSE06": 0.264}, "standard_deviation": {"r²SCAN": 0.045, "LAK": 0.047, "HSE06": 0.046}, "least": {"r²SCAN": 0.18, "LAK": 0.178, "HSE06": 0.181}, "most": {"r²SCAN": 0.31, "LAK": 0.312, "HSE06": 0.312}}, "the size of ²H's C_Q at an H on metal at charge +2, in MHz": {"values": 8, "how_many_of_those_are_of_a_form_that": {"leaves a lasting rearrangement of the film": 1}, "mean": {"r²SCAN": 0.068, "LAK": 0.071, "HSE06": 0.07}, "standard_deviation": {"r²SCAN": 0.01, "LAK": 0.011, "HSE06": 0.011}, "least": {"r²SCAN": 0.05, "LAK": 0.052, "HSE06": 0.051}, "most": {"r²SCAN": 0.078, "LAK": 0.081, "HSE06": 0.081}}, "the size of ²H's C_Q at an H on metal at charge 0, in MHz": {"values": 18, "how_many_of_those_are_of_a_form_that": {"leaves a lasting rearrangement of the film": 8}, "mean": {"r²SCAN": 0.066, "LAK": 0.068, "HSE06": 0.067}, "standard_deviation": {"r²SCAN": 0.013, "LAK": 0.014, "HSE06": 0.013}, "least": {"r²SCAN": 0.032, "LAK": 0.034, "HSE06": 0.033}, "most": {"r²SCAN": 0.085, "LAK": 0.088, "HSE06": 0.087}, "mean_by_the_atom's_neighbours,_or_for_a_hydroxyl's_H_by_its_O's": {"GaZn (5 values)": {"r²SCAN": 0.073, "LAK": 0.076, "HSE06": 0.075}, "InZn (3 values)": {"r²SCAN": 0.066, "LAK": 0.068, "HSE06": 0.068}}}, "the size of ¹⁷O's C_Q at a hydroxyl's O at charge +2, in MHz": {"values": 8, "how_many_of_those_are_of_a_form_that": {"leaves a lasting rearrangement of the film": 1}, "mean": {"r²SCAN": 6.18, "LAK": 6.28, "HSE06": 6.25}, "standard_deviation": {"r²SCAN": 1.19, "LAK": 1.13, "HSE06": 1.21}, "least": {"r²SCAN": 3.79, "LAK": 3.96, "HSE06": 3.85}, "most": {"r²SCAN": 7.7, "LAK": 7.45, "HSE06": 7.81}}, "the size of ¹⁷O's C_Q at the most changed O within 4 Å at charge 0, in MHz": {"values": 9, "how_many_of_those_are_of_a_form_that": {"leaves a lasting rearrangement of the film": 4}, "mean": {"r²SCAN": 3.5, "LAK": 3.29, "HSE06": 3.62}, "standard_deviation": {"r²SCAN": 1.36, "LAK": 1.26, "HSE06": 1.39}, "least": {"r²SCAN": 1.13, "LAK": 1.1, "HSE06": 1.19}, "most": {"r²SCAN": 4.94, "LAK": 4.64, "HSE06": 5.11}}, "the size of ⁶⁷Zn's C_Q at the nearest metal to an H on metal at charge 0, in MHz": {"values": 6, "how_many_of_those_are_of_a_form_that": {"leaves a lasting rearrangement of the film": 4}, "mean": {"r²SCAN": 24.6, "LAK": 24.8, "HSE06": 25.4}, "standard_deviation": {"r²SCAN": 7.8, "LAK": 7.9, "HSE06": 8.1}, "least": {"r²SCAN": 15.3, "LAK": 15.4, "HSE06": 15.7}, "most": {"r²SCAN": 34.1, "LAK": 34.5, "HSE06": 35.0}}, "the size of ⁷¹Ga's C_Q at the nearest metal to an H on metal at charge +2, in MHz": {"values": 6, "how_many_of_those_are_of_a_form_that": {"leaves a lasting rearrangement of the film": 1}, "mean": {"r²SCAN": 14.1, "LAK": 14.1, "HSE06": 14.7}, "standard_deviation": {"r²SCAN": 5.2, "LAK": 5.2, "HSE06": 5.6}, "least": {"r²SCAN": 9.6, "LAK": 9.8, "HSE06": 9.8}, "most": {"r²SCAN": 21.3, "LAK": 21.4, "HSE06": 22.7}}, "the size of ⁷¹Ga's C_Q at the nearest metal to an H on metal at charge 0, in MHz": {"values": 9, "how_many_of_those_are_of_a_form_that": {"leaves a lasting rearrangement of the film": 3}, "mean": {"r²SCAN": 17.0, "LAK": 17.1, "HSE06": 17.5}, "standard_deviation": {"r²SCAN": 5.2, "LAK": 5.1, "HSE06": 5.3}, "least": {"r²SCAN": 12.2, "LAK": 12.3, "HSE06": 12.5}, "most": {"r²SCAN": 26.5, "LAK": 26.5, "HSE06": 27.2}}}